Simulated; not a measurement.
{"formula": "PuSe2IBr", "space_group": "P-1", "property": "electric field gradients and quadrupole couplings", "method": {"name": "r²SCAN+rVV10", "program": "dft", "known_error": "In our tests on 74 crystals, none a known magnet or with a U, 83 quadrupole couplings lay typically 10% from the measured ones, but small ones can be far off, and in four salts with nearly degenerate d orbitals Fe's Mössbauer splittings were mostly 1.6 to 3 times too large."}, "notes": ["The gradients are for atoms at rest. Vzz is the tensor's principal value of largest size. A coupling is the size of eQVzz/h, for the isotope's tabulated quadrupole moment Q (Stone, IAEA, INDC(NDS)-0833, 2021). A site's number counts its element's sites in the structure's order.", "Spin–orbit coupling is left out, which can move the gradients at and beside Pu and I. In our tests it moved some heavy elements' by next to nothing, and Bi's in Bi₂Se₃ by over half.", "The gradients are those of the magnetic state, whose order, uneven filling of the orbitals or slight distortion can give a site a gradient or an asymmetry that the structure's symmetry forbids. Where it makes a site's atoms differ, the largest is given. An NQR line leaves out the hyperfine field of that order, which would split it.", "The remaining notes are on the crystal's structure and ground state.", "A partly filled 5f shell has several states in r²SCAN, and a calculation can end in one that is up to 0.1 eV per atom above the lowest, with another gap and another ranking of the magnetic orders.", "r²SCAN puts the filled 5f levels of plutonium too high and the empty ones too low, so the real gap may be much wider than r²SCAN's, as it was by 1.5 to 2 eV in our tests of three dioxides.", "r²SCAN+rVV10 can choose the wrong magnetic order, or give one to a crystal that really has none."], "caution": "Some of these results are doubtful; see the notes after them.", "structure": {"cell": {"a": 7.494, "b": 7.39, "c": 7.447, "alpha": 71.06, "beta": 66.1, "gamma": 61.7}, "sites": [["Pu", "2i", 0.2077, 0.1366, 0.4994], ["Se", "2i", 0.396, 0.9471, 0.824], ["Se", "2i", 0.4507, 0.2453, 0.6393], ["I", "2i", 0.1968, 0.5683, 0.229], ["Br", "2i", 0.0356, 0.8245, 0.7361]], "relaxed_in": "r²SCAN+rVV10", "starting_structure": "a calculated one from the Open Quantum Materials Database"}, "values": {"sites": {"Pu": {"Vzz_1e21_V_per_m2": null}, "Se1": {"Vzz_1e21_V_per_m2": 45.1, "asymmetry": 0.25}, "Se2": {"Vzz_1e21_V_per_m2": 43.9, "asymmetry": 0.01}, "I": {"Vzz_1e21_V_per_m2": -16.7, "asymmetry": 0.64, "isotope": "127I", "quadrupole_coupling_size_MHz": 278, "highest_NQR_line_MHz": 78.0}, "Br": {"Vzz_1e21_V_per_m2": 8.52, "asymmetry": 0.84, "Vzz_axis": "at 49° to its shortest bond (to Pu)", "isotope": "79Br", "quadrupole_coupling_size_MHz": 63.6, "highest_NQR_line_MHz": 35.4}}}, "ground_state": {"method": "r²SCAN+rVV10", "program": "dft", "energy_above_hull_meV_per_atom": 28, "magnetic_order": "antiferromagnetic"}, "notes_on_the_results": {"notes": ["In 10²¹ V/m², Vzz comes out as −12.8 (asymmetry 0.94) at Pu. That isn't given as a value, since the f shell may be partly filled, and this calculation can't be relied on for which of its orbitals are filled.", "By Löwdin's projections, Br's p orbital along the axis of Vzz holds 1.69 electrons, and the two across it 1.78 each on average. These counts move charge from anions to cations, so they compare only between sites with like neighbours, and to about 0.03 electron. In our tests an imbalance of under 0.2 electron followed the gradient poorly.", "Where the asymmetry is near 1, Vzz's sign and axis say little.", "The remaining notes are on the crystal's structure and ground state.", "The ground state's moments on plutonium are the spins alone, without the orbital moments that spin–orbit coupling brings. The real moments on plutonium, and their order, may be quite different, or they may vanish.", "The ground state's band edges weren't searched for again with spin–orbit coupling, so its gap with that may be too wide."]}, "run_times": {"this_property": ["r²SCAN+rVV10 single point with electric field gradients (20 atoms, 72 k-points, spin-polarised): 6.2 min on 16 vCPUs (Intel Xeon).", "r²SCAN+rVV10 single point (20 atoms, 72 k-points, spin-polarised): 5.5 min on 16 vCPUs (Intel Xeon).", "Together these used 3.1 vCPU-hours."]}}